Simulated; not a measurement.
{"what": "Modifying a surface, as before an etch: added HCl, on bare AlN(10-10)", "coverage": "6 HCl molecules in the cell, which is 6.5 per nm², or 1 for each (1×1) cell of the unreconstructed face", "series": "The coverage changes, through 1, 2, 3, 4, 6 and 9 in the cell.", "method": "Plane-wave PAW DFT in our DFT code, with a smooth cutoff centred on 570 eV, a Γ-centred 2×2 mesh, a dipole correction, and Gaussian smearing of 0.02 eV, extrapolated to zero. Slabs and gases were relaxed in r²SCAN+rVV10. RPBE, rev-vdW-DF2 and HSE06 are single points on the r²SCAN+rVV10 structures and lattice, and of those only rev-vdW-DF2 has dispersion. The cell keeps the untreated lattice, so a modified layer can be strained. Energies have no zero-point, thermal or spin–orbit terms, and none is a barrier. Each slab's energy had a search for lower electronic states, spin-polarised ones included (a lighter one in HSE06). Each gas is the lowest of a few shapes, in each functional's own lowest spin, which needn't be the measured ground state.", "starting_surface": "Al₄₈N₄₈, over 92.6 Å². The slab was cut from the bulk crystal, with 4 bilayers and a bare, relaxed back. The lowest 2 are held.", "search": "Basin hopping with short anneals, on the learned potentials PET-MAD-XS and PET-MAD-S (1.6), which have no spin, tried 21,968 structures, with the added atoms on the surface, in its bonds and beneath it. The lowest structures on like materials, from other starting surfaces, at a lower coverage (repeated at other sites), at a neighbouring coverage (after a further search) and with other added elements were also tried here, first on a learned potential. The surface's own atoms could move, but none was added or lost. A structure didn't count if a molecule had come off (but for a hydride that hydrogen bonds hold), if two like added atoms had bonded, if one lay among the held atoms, or if it stood over 6 Å above the starting top. DFT calculated 12 of them and relaxed 2, with PET-MAD-S choosing the optimiser's steps. The lowest in this cell needn't be the real surface's form, nor one that it can reach.", "known_errors": "This surface's values haven't been checked against measurements. On elemental metals, r²SCAN+rVV10 overbound 14 measured adatoms by a mean 12% of their bonds (0.41 eV), and RPBE erred by 5%. Against nine measured enthalpies of reactions among main-group gases, the bare electronic energies were off by a mean 2% (0.16 eV) in r²SCAN+rVV10, 8% in RPBE, 5% in rev-vdW-DF2 and 2% in HSE06. Against four of tungsten's fluorides, which also lack spin–orbit coupling, r²SCAN+rVV10 overbound by a mean 7% (0.9 eV). Removal energies haven't been checked against measurements, and aren't etch rates. They can jump by several eV between coverages, with how well the hole heals. Of about 1,600 whose remaining atoms another calculation also reached, a fifth were over 10% lower with the rest in its lowest known form. RPBE's removal energies can be far below the others'. In one test each on Si, TiN and HfO₂, relaxing the slabs in RPBE at its own volume raised them by 1, 5 and 19% (up to 0.65 eV), which closed under a fifth of that difference. A second search, twice as hard and from another seed, ended over 0.05 eV a cell above or below the first in 3 of 78 plain overlayers, and in 33 of 76 rebuilt layers. Those 33 differed by a median 3% of the mean reaction energy (0.04 eV), and four by over 10%. On the same structures and one k-point, VASP differed from our DFT code by a mean 0.7% in both 173 reaction energies (0.01 eV) and 100 removal energies (0.03 eV).", "lowest_structure_in_r²SCAN+rVV10": "The added atoms lie on the surface, and break none of its back bonds. Still whole: 0 of the 6 HCl.", "reaction_energies_eV (negative is downhill)": [{"reaction": "HCl(g) → HCl(surface, split or whole)", "mean_from_the_starting_surface": {"r²SCAN+rVV10": -3.25, "RPBE": -2.52, "rev-vdW-DF2": -3.01, "HSE06": -2.98}, "methods_on_its_sign": "they agree", "mean_from_4_to_6_in_the_cell": {"r²SCAN+rVV10": -2.6, "RPBE": -1.75, "rev-vdW-DF2": -2.39, "HSE06": -2.31}}], "taking_off_an_atom": {"about": "The energy to take one atom of the surface into the gas, alone or with ligands from within 5 Å. PET-MAD-S ranked up to 12 unlike atoms that have enough within that reach, mostly with only their own and the nearest others, and DFT relaxed what the easiest of those left behind. That had no further search, so each value is an upper bound on its reaction's energy in this cell. A lone atom was taken from a modified site. Bonds and moves are net changes, since a like atom can drop into the hole. Only these products were tried.", "from_this_surface": [{"leaves_as": "AlCl₃(g)", "its_unpaired_electrons_in_r²SCAN+rVV10": 0, "energy_eV": {"r²SCAN+rVV10": 6.46, "RPBE": 4.21, "rev-vdW-DF2": 5.99, "HSE06": 5.6}, "methods_on_the_sign": "they agree", "bonds_cut": {"Al–N": 3, "Al–Cl": 2}, "net_bonds_gained_by_the_rest": {"Al–N": 1}, "its_ligands": "It had 1 of its 3 ligands, and took 2 from other atoms.", "atoms_tried": 2, "largest_move_of_the_rest_Å": 0.68}, {"leaves_as": "NH₃(g)", "its_unpaired_electrons_in_r²SCAN+rVV10": 0, "energy_eV": {"r²SCAN+rVV10": 4.78, "RPBE": 3.69, "rev-vdW-DF2": 4.43, "HSE06": 4.56}, "methods_on_the_sign": "they agree", "bonds_cut": {"Al–N": 3, "N–H": 2}, "net_bonds_gained_by_the_rest": {"Al–Cl": 4}, "its_ligands": "It had 1 of its 3 ligands, and took 2 from other atoms.", "atoms_tried": 2, "largest_move_of_the_rest_Å": 2.89}]}, "the_modified_layer": {"about": "All in r²SCAN+rVV10, as means over each group. For the surface's own atoms, two numbers are the values before and after the modification. Bonds are judged by distance. A back bond joins two of the starting surface's atoms, other than H and terminal groups, and counts as broken once it's 25% longer or another atom has gone into it. ICOHP (more negative for a stronger covalent bond, and not a bond energy) and the bond order ICOBI come from our DFT code's own, still provisional projection, and compare only between bonds of the same elements. Bader's charges are left out where their basins are in doubt. Löwdin's depend on the projection, and show only trends.", "added_atoms": [{"atoms": "6 Cl, bonded to 1 Al", "height_over_those_Å": 2.03, "Bader_charge_e": -0.82, "Löwdin_charge_e": -0.28, "Cl–Al": {"length_Å": 2.115, "ICOHP_eV": -7.44, "ICOBI": 0.86}}, {"atoms": "6 H, bonded to 1 N", "height_over_those_Å": 0.97, "Bader_charge_e": 0.42, "Löwdin_charge_e": 0.33, "H–N": {"length_Å": 1.028, "ICOHP_eV": -8.49, "ICOBI": 0.81}}], "lowest_and_highest_added_atom_over_the_starting_top_Å": [0.95, 2.11], "mean_distance_to_the_nearest_like_added_atom_Å": {"Cl": 3.1, "H": 3.1}, "the_surface's_atoms": [{"atoms": "6 Al, bonded to 1 Cl of the added atoms", "rise_Å": 0.27, "Bader_charge_e": [2.43, 2.5], "change_of_Löwdin_charge_e": -0.13, "back_bonds_an_atom": {"before": 3.0, "kept": 3.0}, "kept_back_bonds": {"to": "N", "length_Å": [1.81, 1.891], "ICOHP_eV": [-6.41, -5.33], "ICOBI": [0.776, 0.578]}}, {"atoms": "6 N, bonded to 1 H of the added atoms", "rise_Å": -0.02, "Bader_charge_e": [-2.42, -2.1], "change_of_Löwdin_charge_e": 0.08, "back_bonds_an_atom": {"before": 3.0, "kept": 3.0}, "kept_back_bonds": {"to": "Al", "length_Å": [1.804, 1.879], "ICOHP_eV": [-6.81, -5.55], "ICOBI": [0.797, 0.585]}}], "broken_back_bonds_in_the_cell": 0}, "levels_eV": {"about": "The edges are the highest filled and lowest empty levels on the mesh, from the vacuum over the top face. The whole slab's are often states of its untreated back, so the upper half's take only levels with a third or more of their weight above about the starting slab's middle, and can jump by 1 eV or more as a level crosses that share. They are a thin slab's, which may be surface states, and aren't the bulk's ionisation energy or electron affinity.", "edges": {"r²SCAN+rVV10": {"before": {"whole_slab": [-5.83, -2.68], "upper_half": [-5.83, -2.68]}, "after": {"whole_slab": [-7.04, -4.78], "upper_half": [-7.04, -2.88]}}, "HSE06": {"before": {"whole_slab": [-6.3, -2.43], "upper_half": [-6.3, -2.43]}, "after": {"whole_slab": [-7.63, -4.66], "upper_half": [-7.63, -2.73]}}}, "rise_of_the_vacuum_level_over_the_held_atoms'_potential": {"r²SCAN+rVV10": 2.22, "RPBE": 2.19, "rev-vdW-DF2": 2.04, "HSE06": 2.36}}, "other_structures": {"others_that_r²SCAN+rVV10_relaxed_to_within_0.01_to_0.2_eV_a_cell": 0, "some_with_other_sites_or_bonds (which needn't be the next lowest)": [{"r²SCAN+rVV10_energy_above_this_one_eV_a_cell": 1.17, "added_atoms": "6 Cl bonded to 1 Al; 6 H bonded to 1 N. Broken bonds of the surface's own: 2. New ones: 2."}]}, "structure": {"about": "Relaxed in r²SCAN+rVV10, in Cartesian Å, and without its 48 deepest atoms.", "cell": [[10.556, 0.0, 0.0], [-4.685, 8.773, 0.0], [0.0, 0.0, 28.0]], "added": ["Cl 0.87 8.26 12.96", "Cl 5.95 5.33 12.96", "Cl 0.47 2.41 12.96", "Cl -1.87 6.79 12.96", "Cl 8.29 0.94 12.96", "Cl 3.21 3.87 12.96", "H 6.97 3.42 11.81", "H 1.89 6.35 11.81", "H 1.49 0.50 11.81", "H -0.85 4.89 11.81", "H 4.23 1.96 11.81", "H 4.63 7.81 11.81"], "others": ["Al -2.14 7.30 10.93", "Al 8.02 1.45 10.93", "Al 5.68 5.84 10.93", "Al 0.20 2.92 10.93", "Al 2.94 4.38 10.93", "Al 0.60 8.77 10.93", "N 1.66 0.20 10.84", "N 7.13 3.12 10.84", "N -0.69 4.58 10.84", "N 2.05 6.04 10.84", "N 4.79 7.51 10.84", "N 4.39 1.66 10.84", "N -3.24 6.07 10.01", "N -0.50 7.53 10.01", "N -0.90 1.68 10.01", "N 4.58 4.61 10.01", "N 6.92 0.22 10.01", "N 1.84 3.14 10.01", "Al -2.36 4.41 10.00", "Al -0.01 0.03 10.00", "Al 5.46 2.95 10.00", "Al 0.38 5.88 10.00", "Al 3.12 7.34 10.00", "Al 2.72 1.49 10.00", "N -2.07 3.88 8.22", "N 5.75 2.42 8.22", "N 3.01 0.95 8.22", "N 0.67 5.34 8.22", "N 3.41 6.80 8.22", "N -4.41 8.26 8.22", "Al -3.52 6.59 8.22", "Al 4.30 5.13 8.22", "Al -0.78 8.05 8.22", "Al 6.64 0.74 8.22", "Al -1.18 2.20 8.22", "Al 1.56 3.66 8.22", "Al 6.84 3.67 7.33", "Al -0.98 5.13 7.33", "Al 4.10 2.21 7.33", "Al 1.76 6.59 7.33", "Al 4.50 8.06 7.33", "Al 1.36 0.75 7.33", "N 5.94 5.34 7.32", "N 8.29 0.95 7.32", "N -1.87 6.80 7.32", "N 0.86 8.27 7.32", "N 3.21 3.88 7.32", "N 0.47 2.42 7.32"]}, "beyond_DFT": {"method": "The RPA is exact exchange and the random-phase approximation's correlation on PBEsol's orbitals, in our DFT code, as single points without spin on the r²SCAN+rVV10 structures, and rSE adds renormalised single excitations. The slabs have one shifted k-point, or 2×2 where that needed a large correction, and 10 Å or more of vacuum, and the response a cutoff of 200 eV, with our DFT code's own corrections for the mesh and that cutoff. A 2×2 mesh moved three such energies by at most 2%, and six with large corrections by 1 to 22% (about 0.02 eV at most). 400 eV moved three on Si(100) by about 1%. These values haven't been checked against measurements.", "k_mesh": "1×1", "reaction": "HCl(g) → HCl(surface, split or whole)", "mean_from_the_starting_surface_eV": {"RPA": -3.07, "RPA+rSE": -3.09}}, "run_times": ["r²SCAN+rVV10 relaxation of the starting surface in our DFT code, with other functionals' single points (96 atoms): 544 s on 16 vCPUs (Intel Xeon).", "r²SCAN+rVV10 relaxations of a gas in our DFT code, with other functionals' single points, 3 runs (2 to 4 atoms): 56 to 291 s each on 8 vCPUs (AMD EPYC).", "relaxations with the treatment undone, on the learned potential PET-MAD-S (1.6): 38 s on 16 vCPUs (Intel Xeon 6975P-C).", "HSE06 single points in our DFT code, from r²SCAN+rVV10's states (96 atoms): 525 s on 32 vCPUs (AMD EPYC 9755).", "basin hopping on the learned potentials PET-MAD-XS and PET-MAD-S (1.6), 3 runs (108 atoms): 2,119 to 3,688 s each on 16 vCPUs (AMD EPYC, Intel Xeon).", "r²SCAN+rVV10 relaxations of a coverage's candidates in our DFT code, with other functionals' single points (108 atoms): 1,116 s on 16 vCPUs (Intel Xeon).", "relaxations with a learned potential, and not DFT, 3 runs (108 atoms): 1 s each on one shared H100.", "r²SCAN+rVV10 relaxations of the surfaces that products leave behind, in our DFT code, with other functionals' single points (104 atoms): 533 s on 16 vCPUs (Intel Xeon).", "HSE06 single points in our DFT code, from r²SCAN+rVV10's states (108 atoms): 49 s on one H100.", "the RPA on PBEsol's orbitals, in our DFT code, 3 runs (2 to 108 atoms): 12 to 30 s each on one H100."]}